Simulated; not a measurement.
{"series": "the reactions of one O vacancy (at O189, a vacancy of O) in a stack of SiO₂ on Si(001), by the reagent", "what_changes": "the reagent", "about": "These values are gathered from the members' own records, and the series may have further members that aren't given here. A pair of members is compared in the methods that have both. The methods disagree on it if two put it in opposite orders, each by more than any stated margin, and it's otherwise too close to tell if one is within that margin. Signs are counted likewise. A percentage is null where the mean size is within the margin. Agreement between methods doesn't show that they're right.", "quantities": [{"quantity": "the barrier from the start, in eV", "methods_and_checks": [{"for": ["H that leaves"], "about": "Plane-wave PAW DFT, with waves that fade out about a cutoff of 510 eV and end at 561, the one k-point (¼, ¼, ¼) and 0.01 eV of Gaussian smearing. A learned potential proposed each route, and r²SCAN and HSE06 each relaxed its ends and its elastic band, unless a member's note says otherwise. The other hybrids are single points on HSE06's path, and the other functionals on r²SCAN's. Each member has its own lowest route, so the partner atoms can differ, as well as what the series changes. A route has a start and an end. Each is this route's own local minimum, with the reactants or the products side by side, and their lowest form can lie well under it. Against 10 measured activation energies of H₂'s reaction with dangling bonds and of the H's loss, with zero-point terms, HSE06 was 0.35 eV off on average (16% of their size). That missed our marks, but beat predicting no change between like cases. The others' mean misses were: HISS 0.36 eV (17%), r²SCAN 0.39 eV (18%). At the Si and Ge of a channel, its barriers counted from H₂ in the gas were on average 0.33 eV too low (21%), and its energies to free an H atom 0.48 eV too high (18%). Some of the measured barriers count from H₂ dissolved in the oxide, which could move that first error by 0.1 eV (6%) either way. Those are all in Si, SiGe, SiC or SiO₂, and no other material's, passivant's or step's energy was checked."}, {"for": ["HF", "H₂", "H₂O", "NH₃"], "about": "Plane-wave PAW DFT, with waves that fade out about a cutoff of 510 eV and end at 561, the one k-point (¼, ¼, ¼) and 0.01 eV of Gaussian smearing. A learned potential proposed each route, and r²SCAN and HSE06 each relaxed its ends and its elastic band, unless a member's note says otherwise. The other hybrids are single points on HSE06's path, and the other functionals on r²SCAN's. Each member has its own lowest route, so the partner atoms can differ, as well as what the series changes. A route has a start and an end. Each is this route's own local minimum, with the reactants or the products side by side, and their lowest form can lie well under it. A site alone was relaxed once from the clean stack's structure, with no search for lower forms. Against 10 measured activation energies of H₂'s reaction with dangling bonds and of the H's loss, with zero-point terms, HSE06 was 0.35 eV off on average (16% of their size). That missed our marks, but beat predicting no change between like cases. The others' mean misses were: HISS 0.36 eV (17%), r²SCAN 0.39 eV (18%). At the Si and Ge of a channel, its barriers counted from H₂ in the gas were on average 0.33 eV too low (21%), and its energies to free an H atom 0.48 eV too high (18%). Some of the measured barriers count from H₂ dissolved in the oxide, which could move that first error by 0.1 eV (6%) either way. Those are all in Si, SiGe, SiC or SiO₂, and no other material's, passivant's or step's energy was checked."}], "members": [{"member": "H that leaves", "note": "The step is Si–H–Si → Si–Si + H on a nearby anion, in a cell of charge +1. In HSE06 the path passes a well of at least 1.23 eV, so it is more than one step, and only one of its tops was climbed. In r²SCAN the path passes a well of at least 0.78 eV, so it is more than one step, and only one of its tops was climbed.", "HSE06": 1.49, "HISS": 1.71, "r²SCAN": 1.5}, {"member": "HF", "note": "The step is Si–Si + HF → Si–F + H–Si. In HSE06 and r²SCAN the program warned that an end may lie above its minimum, which would make the barrier from it too low. In HSE06 the path passes a well of at least 0.51 eV, so it is more than one step, and only one of its tops was climbed. In HSE06 the path dips at least 0.51 eV under its end on that side of the top, so the barrier from that dip is higher. In r²SCAN the path passes a well of at least 0.48 eV, so it is more than one step, and only one of its tops was climbed. In r²SCAN the path dips at least 0.06 eV under its start on that side of the top, so the barrier from that dip is higher. In r²SCAN the path dips at least 0.48 eV under its end on that side of the top, so the barrier from that dip is higher. In r²SCAN another route's start, with the reactants placed otherwise, lies 0.12 eV under this one's, so the barrier from there is that much higher.", "HSE06": 1.53, "HISS": 1.61, "r²SCAN": 1.4, "r²SCAN+rVV10": 1.41, "RPBE": 1.48}, {"member": "H₂", "note": "The step is Si–Si + H₂ → Si–H + H–Si. In r²SCAN another route's start, with the reactants placed otherwise, lies 0.79 eV under this one's, so the barrier from there is that much higher. In r²SCAN another route's end, with the products placed otherwise, lies 0.18 eV under this one's, so the barrier from there is that much higher.", "HSE06": 1.5, "HISS": 1.64, "r²SCAN": 1.4, "r²SCAN+rVV10": 1.4, "RPBE": 1.34}, {"member": "H₂O", "note": "The step is Si–Si + H₂O → Si–OH + H–Si. In HSE06 the step between the relaxed ends differs from its name, as Si166–O259 also breaks. In HSE06 and r²SCAN an atom over 5 Å away moves by over 0.4 Å between the ends, so the energies may include a change in the stack itself. In r²SCAN the program warned that an end may lie above its minimum, which would make the barrier from it too low. The two paths differ in whether Si166–O259 changes, so some of the functionals' spread may come from that.", "HSE06": 2.11, "HISS": 2.23, "r²SCAN": 2.14, "r²SCAN+rVV10": 2.16, "RPBE": 2.06}, {"member": "NH₃", "note": "The step is Si–Si + NH₃ → Si–NH₂ + H–Si. In HSE06 and r²SCAN the step between the relaxed ends differs from its name, as Si166–N259 also breaks and Si121–N259 also forms. In HSE06 and r²SCAN an atom over 5 Å away moves by over 0.4 Å between the ends, so the energies may include a change in the stack itself. In HSE06 and r²SCAN the path passes a well of at least 0.70 eV, so it is more than one step, and only one of its tops was climbed.", "HSE06": 1.98, "HISS": 2.03, "r²SCAN": 1.97, "r²SCAN+rVV10": 1.98, "RPBE": 2.02}], "agreement": {"margin": 0.05, "all methods": {"on_each_member's_sign": {"agree": 5, "disagree": 0}, "on_each_pair's_order": {"agree": 6, "disagree": 0, "too_close_to_tell": 4}}, "HISS against HSE06": {"on_each_member's_sign": {"agree": 5, "disagree": 0}, "on_each_pair's_order": {"agree": 7, "disagree": 0, "too_close_to_tell": 3}, "mean_difference": 0.122, "mean_absolute_difference_as_percent_of_the_mean_size": 7.1, "mean_absolute_difference_in_changes_between_members_as_percent_of_their_mean_size": 23.3}, "r²SCAN against HSE06": {"on_each_member's_sign": {"agree": 5, "disagree": 0}, "on_each_pair's_order": {"agree": 7, "disagree": 0, "too_close_to_tell": 3}, "mean_difference": -0.04, "mean_absolute_difference_as_percent_of_the_mean_size": 3.3, "mean_absolute_difference_in_changes_between_members_as_percent_of_their_mean_size": 25.0}, "r²SCAN+rVV10 against HSE06": {"on_each_member's_sign": {"agree": 4, "disagree": 0}, "on_each_pair's_order": {"agree": 5, "disagree": 0, "too_close_to_tell": 1}, "mean_difference": -0.0425, "mean_absolute_difference_as_percent_of_the_mean_size": 3.8, "mean_absolute_difference_in_changes_between_members_as_percent_of_their_mean_size": 26.8}, "RPBE against HSE06": {"on_each_member's_sign": {"agree": 4, "disagree": 0}, "on_each_pair's_order": {"agree": 4, "disagree": 0, "too_close_to_tell": 2}, "mean_difference": -0.055, "mean_absolute_difference_as_percent_of_the_mean_size": 4.2, "mean_absolute_difference_in_changes_between_members_as_percent_of_their_mean_size": 26.3}}}, {"quantity": "the reverse barrier, in eV", "methods_and_checks": [{"for": ["H that leaves"], "about": "Plane-wave PAW DFT, with waves that fade out about a cutoff of 510 eV and end at 561, the one k-point (¼, ¼, ¼) and 0.01 eV of Gaussian smearing. A learned potential proposed each route, and r²SCAN and HSE06 each relaxed its ends and its elastic band, unless a member's note says otherwise. The other hybrids are single points on HSE06's path, and the other functionals on r²SCAN's. Each member has its own lowest route, so the partner atoms can differ, as well as what the series changes. A route has a start and an end. Each is this route's own local minimum, with the reactants or the products side by side, and their lowest form can lie well under it. Against 10 measured activation energies of H₂'s reaction with dangling bonds and of the H's loss, with zero-point terms, HSE06 was 0.35 eV off on average (16% of their size). That missed our marks, but beat predicting no change between like cases. The others' mean misses were: HISS 0.36 eV (17%), r²SCAN 0.39 eV (18%). At the Si and Ge of a channel, its barriers counted from H₂ in the gas were on average 0.33 eV too low (21%), and its energies to free an H atom 0.48 eV too high (18%). Some of the measured barriers count from H₂ dissolved in the oxide, which could move that first error by 0.1 eV (6%) either way. Those are all in Si, SiGe, SiC or SiO₂, and no other material's, passivant's or step's energy was checked."}, {"for": ["HF", "H₂", "H₂O", "NH₃"], "about": "Plane-wave PAW DFT, with waves that fade out about a cutoff of 510 eV and end at 561, the one k-point (¼, ¼, ¼) and 0.01 eV of Gaussian smearing. A learned potential proposed each route, and r²SCAN and HSE06 each relaxed its ends and its elastic band, unless a member's note says otherwise. The other hybrids are single points on HSE06's path, and the other functionals on r²SCAN's. Each member has its own lowest route, so the partner atoms can differ, as well as what the series changes. A route has a start and an end. Each is this route's own local minimum, with the reactants or the products side by side, and their lowest form can lie well under it. A site alone was relaxed once from the clean stack's structure, with no search for lower forms. Against 10 measured activation energies of H₂'s reaction with dangling bonds and of the H's loss, with zero-point terms, HSE06 was 0.35 eV off on average (16% of their size). That missed our marks, but beat predicting no change between like cases. The others' mean misses were: HISS 0.36 eV (17%), r²SCAN 0.39 eV (18%). At the Si and Ge of a channel, its barriers counted from H₂ in the gas were on average 0.33 eV too low (21%), and its energies to free an H atom 0.48 eV too high (18%). Some of the measured barriers count from H₂ dissolved in the oxide, which could move that first error by 0.1 eV (6%) either way. Those are all in Si, SiGe, SiC or SiO₂, and no other material's, passivant's or step's energy was checked."}], "members": [{"member": "H that leaves", "note": "The step is Si–H–Si → Si–Si + H on a nearby anion, in a cell of charge +1. In HSE06 the path passes a well of at least 1.23 eV, so it is more than one step, and only one of its tops was climbed. In r²SCAN the path passes a well of at least 0.78 eV, so it is more than one step, and only one of its tops was climbed.", "HSE06": 1.22, "HISS": 1.37, "r²SCAN": 1.08}, {"member": "HF", "note": "The step is Si–Si + HF → Si–F + H–Si. In HSE06 and r²SCAN the program warned that an end may lie above its minimum, which would make the barrier from it too low. In HSE06 the path passes a well of at least 0.51 eV, so it is more than one step, and only one of its tops was climbed. In HSE06 the path dips at least 0.51 eV under its end on that side of the top, so the barrier from that dip is higher. In r²SCAN the path passes a well of at least 0.48 eV, so it is more than one step, and only one of its tops was climbed. In r²SCAN the path dips at least 0.06 eV under its start on that side of the top, so the barrier from that dip is higher. In r²SCAN the path dips at least 0.48 eV under its end on that side of the top, so the barrier from that dip is higher. In r²SCAN another route's start, with the reactants placed otherwise, lies 0.12 eV under this one's, so the barrier from there is that much higher.", "HSE06": 1.64, "HISS": 1.81, "r²SCAN": 1.6, "r²SCAN+rVV10": 1.59, "RPBE": 1.39}, {"member": "H₂", "note": "The step is Si–Si + H₂ → Si–H + H–Si. In r²SCAN another route's start, with the reactants placed otherwise, lies 0.79 eV under this one's, so the barrier from there is that much higher. In r²SCAN another route's end, with the products placed otherwise, lies 0.18 eV under this one's, so the barrier from there is that much higher.", "HSE06": 1.64, "HISS": 1.91, "r²SCAN": 1.64, "r²SCAN+rVV10": 1.62, "RPBE": 1.45}, {"member": "H₂O", "note": "The step is Si–Si + H₂O → Si–OH + H–Si. In HSE06 the step between the relaxed ends differs from its name, as Si166–O259 also breaks. In HSE06 and r²SCAN an atom over 5 Å away moves by over 0.4 Å between the ends, so the energies may include a change in the stack itself. In r²SCAN the program warned that an end may lie above its minimum, which would make the barrier from it too low. The two paths differ in whether Si166–O259 changes, so some of the functionals' spread may come from that.", "HSE06": 2.24, "HISS": 2.48, "r²SCAN": 2.31, "r²SCAN+rVV10": 2.29, "RPBE": 2.08}, {"member": "NH₃", "note": "The step is Si–Si + NH₃ → Si–NH₂ + H–Si. In HSE06 and r²SCAN the step between the relaxed ends differs from its name, as Si166–N259 also breaks and Si121–N259 also forms. In HSE06 and r²SCAN an atom over 5 Å away moves by over 0.4 Å between the ends, so the energies may include a change in the stack itself. In HSE06 and r²SCAN the path passes a well of at least 0.70 eV, so it is more than one step, and only one of its tops was climbed.", "HSE06": 1.4, "HISS": 1.51, "r²SCAN": 1.39, "r²SCAN+rVV10": 1.38, "RPBE": 1.26}], "agreement": {"margin": 0.05, "all methods": {"on_each_member's_sign": {"agree": 5, "disagree": 0}, "on_each_pair's_order": {"agree": 9, "disagree": 0, "too_close_to_tell": 1}}, "HISS against HSE06": {"on_each_member's_sign": {"agree": 5, "disagree": 0}, "on_each_pair's_order": {"agree": 9, "disagree": 0, "too_close_to_tell": 1}, "mean_difference": 0.188, "mean_absolute_difference_as_percent_of_the_mean_size": 11.5, "mean_absolute_difference_in_changes_between_members_as_percent_of_their_mean_size": 18.0}, "r²SCAN against HSE06": {"on_each_member's_sign": {"agree": 5, "disagree": 0}, "on_each_pair's_order": {"agree": 9, "disagree": 0, "too_close_to_tell": 1}, "mean_difference": -0.024, "mean_absolute_difference_as_percent_of_the_mean_size": 3.2, "mean_absolute_difference_in_changes_between_members_as_percent_of_their_mean_size": 20.2}, "r²SCAN+rVV10 against HSE06": {"on_each_member's_sign": {"agree": 4, "disagree": 0}, "on_each_pair's_order": {"agree": 5, "disagree": 0, "too_close_to_tell": 1}, "mean_difference": -0.01, "mean_absolute_difference_as_percent_of_the_mean_size": 2.0, "mean_absolute_difference_in_changes_between_members_as_percent_of_their_mean_size": 11.9}, "RPBE against HSE06": {"on_each_member's_sign": {"agree": 4, "disagree": 0}, "on_each_pair's_order": {"agree": 5, "disagree": 0, "too_close_to_tell": 1}, "mean_difference": -0.185, "mean_absolute_difference_as_percent_of_the_mean_size": 10.7, "mean_absolute_difference_in_changes_between_members_as_percent_of_their_mean_size": 14.3}}}, {"quantity": "the reaction energy, in eV", "methods_and_checks": [{"for": ["H that leaves"], "about": "Plane-wave PAW DFT, with waves that fade out about a cutoff of 510 eV and end at 561, the one k-point (¼, ¼, ¼) and 0.01 eV of Gaussian smearing. A learned potential proposed each route, and r²SCAN and HSE06 each relaxed its ends and its elastic band, unless a member's note says otherwise. The other hybrids are single points on HSE06's path, and the other functionals on r²SCAN's. Each member has its own lowest route, so the partner atoms can differ, as well as what the series changes. A route has a start and an end. Each is this route's own local minimum, with the reactants or the products side by side, and their lowest form can lie well under it. Against 10 measured activation energies of H₂'s reaction with dangling bonds and of the H's loss, with zero-point terms, HSE06 was 0.35 eV off on average (16% of their size). That missed our marks, but beat predicting no change between like cases. The others' mean misses were: HISS 0.36 eV (17%), r²SCAN 0.39 eV (18%). At the Si and Ge of a channel, its barriers counted from H₂ in the gas were on average 0.33 eV too low (21%), and its energies to free an H atom 0.48 eV too high (18%). Some of the measured barriers count from H₂ dissolved in the oxide, which could move that first error by 0.1 eV (6%) either way. Those are all in Si, SiGe, SiC or SiO₂, and no other material's, passivant's or step's energy was checked."}, {"for": ["HF", "H₂", "H₂O", "NH₃"], "about": "Plane-wave PAW DFT, with waves that fade out about a cutoff of 510 eV and end at 561, the one k-point (¼, ¼, ¼) and 0.01 eV of Gaussian smearing. A learned potential proposed each route, and r²SCAN and HSE06 each relaxed its ends and its elastic band, unless a member's note says otherwise. The other hybrids are single points on HSE06's path, and the other functionals on r²SCAN's. Each member has its own lowest route, so the partner atoms can differ, as well as what the series changes. A route has a start and an end. Each is this route's own local minimum, with the reactants or the products side by side, and their lowest form can lie well under it. A site alone was relaxed once from the clean stack's structure, with no search for lower forms. Against 10 measured activation energies of H₂'s reaction with dangling bonds and of the H's loss, with zero-point terms, HSE06 was 0.35 eV off on average (16% of their size). That missed our marks, but beat predicting no change between like cases. The others' mean misses were: HISS 0.36 eV (17%), r²SCAN 0.39 eV (18%). At the Si and Ge of a channel, its barriers counted from H₂ in the gas were on average 0.33 eV too low (21%), and its energies to free an H atom 0.48 eV too high (18%). Some of the measured barriers count from H₂ dissolved in the oxide, which could move that first error by 0.1 eV (6%) either way. Those are all in Si, SiGe, SiC or SiO₂, and no other material's, passivant's or step's energy was checked."}], "members": [{"member": "H that leaves", "note": "The step is Si–H–Si → Si–Si + H on a nearby anion, in a cell of charge +1. In HSE06 the path passes a well of at least 1.23 eV, so it is more than one step, and only one of its tops was climbed. In r²SCAN the path passes a well of at least 0.78 eV, so it is more than one step, and only one of its tops was climbed.", "HSE06": 0.28, "HISS": 0.34, "r²SCAN": 0.42}, {"member": "HF", "note": "The step is Si–Si + HF → Si–F + H–Si. In HSE06 and r²SCAN the program warned that an end may lie above its minimum, which would make the barrier from it too low. In HSE06 the path passes a well of at least 0.51 eV, so it is more than one step, and only one of its tops was climbed. In HSE06 the path dips at least 0.51 eV under its end on that side of the top, so the barrier from that dip is higher. In r²SCAN the path passes a well of at least 0.48 eV, so it is more than one step, and only one of its tops was climbed. In r²SCAN the path dips at least 0.06 eV under its start on that side of the top, so the barrier from that dip is higher. In r²SCAN the path dips at least 0.48 eV under its end on that side of the top, so the barrier from that dip is higher. In r²SCAN another route's start, with the reactants placed otherwise, lies 0.12 eV under this one's, so the barrier from there is that much higher.", "HSE06": -0.11, "HISS": -0.2, "r²SCAN": -0.2, "r²SCAN+rVV10": -0.18, "RPBE": 0.09}, {"member": "H₂", "note": "The step is Si–Si + H₂ → Si–H + H–Si. In r²SCAN another route's start, with the reactants placed otherwise, lies 0.79 eV under this one's, so the barrier from there is that much higher. In r²SCAN another route's end, with the products placed otherwise, lies 0.18 eV under this one's, so the barrier from there is that much higher.", "HSE06": -0.14, "HISS": -0.27, "r²SCAN": -0.23, "r²SCAN+rVV10": -0.22, "RPBE": -0.12}, {"member": "H₂O", "note": "The step is Si–Si + H₂O → Si–OH + H–Si. In HSE06 the step between the relaxed ends differs from its name, as Si166–O259 also breaks. In HSE06 and r²SCAN an atom over 5 Å away moves by over 0.4 Å between the ends, so the energies may include a change in the stack itself. In r²SCAN the program warned that an end may lie above its minimum, which would make the barrier from it too low. The two paths differ in whether Si166–O259 changes, so some of the functionals' spread may come from that.", "HSE06": -0.13, "HISS": -0.26, "r²SCAN": -0.17, "r²SCAN+rVV10": -0.14, "RPBE": -0.02}, {"member": "NH₃", "note": "The step is Si–Si + NH₃ → Si–NH₂ + H–Si. In HSE06 and r²SCAN the step between the relaxed ends differs from its name, as Si166–N259 also breaks and Si121–N259 also forms. In HSE06 and r²SCAN an atom over 5 Å away moves by over 0.4 Å between the ends, so the energies may include a change in the stack itself. In HSE06 and r²SCAN the path passes a well of at least 0.70 eV, so it is more than one step, and only one of its tops was climbed.", "HSE06": 0.58, "HISS": 0.51, "r²SCAN": 0.58, "r²SCAN+rVV10": 0.6, "RPBE": 0.77}], "agreement": {"margin": 0.05, "all methods": {"on_each_member's_sign": {"agree": 3, "disagree": 1, "too_close_to_tell": 1}, "on_each_pair's_order": {"agree": 7, "disagree": 0, "too_close_to_tell": 3}}, "HISS against HSE06": {"on_each_member's_sign": {"agree": 5, "disagree": 0}, "on_each_pair's_order": {"agree": 7, "disagree": 0, "too_close_to_tell": 3}, "mean_difference": -0.072, "mean_absolute_difference_as_percent_of_the_mean_size": 38.7, "mean_absolute_difference_in_changes_between_members_as_percent_of_their_mean_size": 23.8}, "r²SCAN against HSE06": {"on_each_member's_sign": {"agree": 5, "disagree": 0}, "on_each_pair's_order": {"agree": 7, "disagree": 0, "too_close_to_tell": 3}, "mean_difference": -0.016, "mean_absolute_difference_as_percent_of_the_mean_size": 29.0, "mean_absolute_difference_in_changes_between_members_as_percent_of_their_mean_size": 29.7}, "r²SCAN+rVV10 against HSE06": {"on_each_member's_sign": {"agree": 4, "disagree": 0}, "on_each_pair's_order": {"agree": 3, "disagree": 0, "too_close_to_tell": 3}, "mean_difference": -0.035, "mean_absolute_difference_as_percent_of_the_mean_size": 18.8, "mean_absolute_difference_in_changes_between_members_as_percent_of_their_mean_size": 16.5}, "RPBE against HSE06": {"on_each_member's_sign": {"agree": 2, "disagree": 1, "too_close_to_tell": 1}, "on_each_pair's_order": {"agree": 3, "disagree": 0, "too_close_to_tell": 3}, "mean_difference": 0.13, "mean_absolute_difference_as_percent_of_the_mean_size": 54.2, "mean_absolute_difference_in_changes_between_members_as_percent_of_their_mean_size": 28.4}}}, {"quantity": "the top's height over the separated reactants, with the site neutral, any molecule in the gas and any carrier at the band edge of Si, in eV", "methods_and_checks": ["Plane-wave PAW DFT, with waves that fade out about a cutoff of 510 eV and end at 561, the one k-point (¼, ¼, ¼) and 0.01 eV of Gaussian smearing. A learned potential proposed each route, and r²SCAN and HSE06 each relaxed its ends and its elastic band, unless a member's note says otherwise. The other hybrids are single points on HSE06's path, and the other functionals on r²SCAN's. Each member has its own lowest route, so the partner atoms can differ, as well as what the series changes. A route has a start and an end. Each is this route's own local minimum, with the reactants or the products side by side, and their lowest form can lie well under it. A site alone was relaxed once from the clean stack's structure, with no search for lower forms. Against 10 measured activation energies of H₂'s reaction with dangling bonds and of the H's loss, with zero-point terms, HSE06 was 0.35 eV off on average (16% of their size). That missed our marks, but beat predicting no change between like cases. The others' mean misses were: HISS 0.36 eV (17%), r²SCAN 0.39 eV (18%). At the Si and Ge of a channel, its barriers counted from H₂ in the gas were on average 0.33 eV too low (21%), and its energies to free an H atom 0.48 eV too high (18%). Some of the measured barriers count from H₂ dissolved in the oxide, which could move that first error by 0.1 eV (6%) either way. Those are all in Si, SiGe, SiC or SiO₂, and no other material's, passivant's or step's energy was checked."], "members": [{"member": "HF", "note": "The step is Si–Si + HF → Si–F + H–Si. In HSE06 and r²SCAN the program warned that an end may lie above its minimum, which would make the barrier from it too low. In HSE06 the path passes a well of at least 0.51 eV, so it is more than one step, and only one of its tops was climbed. In HSE06 the path dips at least 0.51 eV under its end on that side of the top, so the barrier from that dip is higher. In r²SCAN the path passes a well of at least 0.48 eV, so it is more than one step, and only one of its tops was climbed. In r²SCAN the path dips at least 0.06 eV under its start on that side of the top, so the barrier from that dip is higher. In r²SCAN the path dips at least 0.48 eV under its end on that side of the top, so the barrier from that dip is higher. In r²SCAN another route's start, with the reactants placed otherwise, lies 0.12 eV under this one's, so the barrier from there is that much higher.", "HSE06": 1.66, "HISS": 1.69, "r²SCAN": 1.32, "r²SCAN+rVV10": 1.16, "RPBE": 1.92}, {"member": "H₂", "note": "The step is Si–Si + H₂ → Si–H + H–Si. In r²SCAN another route's start, with the reactants placed otherwise, lies 0.79 eV under this one's, so the barrier from there is that much higher. In r²SCAN another route's end, with the products placed otherwise, lies 0.18 eV under this one's, so the barrier from there is that much higher.", "HSE06": 2.35, "HISS": 2.53, "r²SCAN": 2.31, "r²SCAN+rVV10": 2.22, "RPBE": 2.47}, {"member": "H₂O", "note": "The step is Si–Si + H₂O → Si–OH + H–Si. In HSE06 the step between the relaxed ends differs from its name, as Si166–O259 also breaks. In HSE06 and r²SCAN an atom over 5 Å away moves by over 0.4 Å between the ends, so the energies may include a change in the stack itself. In r²SCAN the program warned that an end may lie above its minimum, which would make the barrier from it too low. The two paths differ in whether Si166–O259 changes, so some of the functionals' spread may come from that.", "HSE06": 2.24, "HISS": 2.29, "r²SCAN": 2.05, "r²SCAN+rVV10": 1.85, "RPBE": 2.65}, {"member": "NH₃", "note": "The step is Si–Si + NH₃ → Si–NH₂ + H–Si. In HSE06 and r²SCAN the step between the relaxed ends differs from its name, as Si166–N259 also breaks and Si121–N259 also forms. In HSE06 and r²SCAN an atom over 5 Å away moves by over 0.4 Å between the ends, so the energies may include a change in the stack itself. In HSE06 and r²SCAN the path passes a well of at least 0.70 eV, so it is more than one step, and only one of its tops was climbed.", "HSE06": 1.92, "HISS": 1.91, "r²SCAN": 1.69, "r²SCAN+rVV10": 1.44, "RPBE": 2.52}], "agreement": {"margin": 0.05, "all methods": {"on_each_member's_sign": {"agree": 4, "disagree": 0}, "on_each_pair's_order": {"agree": 4, "disagree": 1, "too_close_to_tell": 1}}, "HISS against HSE06": {"on_each_member's_sign": {"agree": 4, "disagree": 0}, "on_each_pair's_order": {"agree": 6, "disagree": 0}, "mean_difference": 0.0625, "mean_absolute_difference_as_percent_of_the_mean_size": 3.3, "mean_absolute_difference_in_changes_between_members_as_percent_of_their_mean_size": 24.7}, "r²SCAN against HSE06": {"on_each_member's_sign": {"agree": 4, "disagree": 0}, "on_each_pair's_order": {"agree": 6, "disagree": 0}, "mean_difference": -0.2, "mean_absolute_difference_as_percent_of_the_mean_size": 9.8, "mean_absolute_difference_in_changes_between_members_as_percent_of_their_mean_size": 39.3}, "r²SCAN+rVV10 against HSE06": {"on_each_member's_sign": {"agree": 4, "disagree": 0}, "on_each_pair's_order": {"agree": 6, "disagree": 0}, "mean_difference": -0.375, "mean_absolute_difference_as_percent_of_the_mean_size": 18.4, "mean_absolute_difference_in_changes_between_members_as_percent_of_their_mean_size": 50.2}, "RPBE against HSE06": {"on_each_member's_sign": {"agree": 4, "disagree": 0}, "on_each_pair's_order": {"agree": 4, "disagree": 1, "too_close_to_tell": 1}, "mean_difference": 0.347, "mean_absolute_difference_as_percent_of_the_mean_size": 17.0, "mean_absolute_difference_in_changes_between_members_as_percent_of_their_mean_size": 66.5}}}]}